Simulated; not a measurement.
{"formula": "ZrFeCo2", "space_group": "R-3m", "property": "Bader charges", "method": {"name": "r²SCAN, with Bader's analysis of the density", "program": "our DFT code", "known_error": "In our tests on over 100 crystals, our DFT code's and VASP's mean charges of an element differed by 0.01 e in the median, and by about 0.3 e at most, in perchlorates, where our DFT code's match a calculation with all the electrons."}, "notes": ["Sites are numbered by element in the order of the structure's list, and are given only where an element's atoms differ by 0.05 e or more.", "A Bader charge is not an oxidation state: in a salt it's usually smaller, and in an alloy it also counts how the atoms share the space.", "Our own script averages the atoms' charges, and gives any maximum of the density on a bond between two like atoms of a non-metal or metalloid to those atoms.", "Electrons between the atoms, as in an electride, count as an atom's unless the density has a maximum there.", "The remaining notes are on the crystal's structure and ground state.", "r²SCAN puts the magnetic metals Cr, Fe and Co too low in energy beside many of their compounds, so one that has been made can seem unstable, most of all where that element is among its competing phases.", "r²SCAN can give a metal moments that are too large, or that the real one lacks, and can choose the wrong order."], "values": {"mean_charges_e": {"Zr": 1.48, "Fe": -0.2, "Co": -0.64}, "charges_of_unlike_sites_e": {"Zr1": 1.53, "Zr2": 1.45, "Fe1": -0.34, "Fe2": -0.13}, "mean_basin_volumes_Å3": {"Zr": 14.0, "Fe": 12.9, "Co": 13.9}}, "structure": {"cell": {"a": 4.944, "c": 23.235}, "sites": [["Zr", "3a", 0, 0, 0], ["Zr", "6c", 0, 0, 0.1409], ["Fe", "3b", 0, 0, 0.5], ["Fe", "6c", 0, 0, 0.3343], ["Co", "18h", 0.1646, 0.8354, 0.2497]], "relaxed_in": "r²SCAN", "starting_structure": "a calculated one from the Alexandria database"}, "ground_state": {"method": "r²SCAN", "program": "our DFT code", "energy_above_hull_meV_per_atom": 75, "magnetic_order": "ferrimagnetic"}, "run_times": {"this_property": ["Our DFT code, r²SCAN single point with Bader charges (12 atoms, 500 k-points, spin-polarised): 41 s on 16 vCPUs (AMD EPYC)."]}}